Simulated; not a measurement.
{"formula": "SrGa2As2O7", "space_group": "R32", "property": "elastic stiffness", "method": {"name": "r²SCAN, from the stresses under strains of about 1% with the atoms relaxed, at 0 K", "program": "dft", "known_error": "In our tests of r²SCAN on semiconductors and insulators without moments, the bulk modulus was typically 6% from the measured one (167 crystals), and the shear modulus 4%, mostly too high (57)."}, "notes": ["The constants are the independent ones, in Voigt's notation, with x along a and y in the plane of a and b.", "The first three moduli are a polycrystal's, as Hill's means of Reuss's and Voigt's bounds, and they give the sound speeds and the Debye temperature. The hydrostatic bulk modulus is a single crystal's, in the limit of zero pressure. The minimum conductivity is Cahill's estimate of what vibrations alone would carry in the same solid fully disordered, at high temperature, and isn't the crystal's.", "An elastically stable crystal can still have unstable vibrations.", "The remaining notes are on the crystal's structure and ground state.", "The gap in r²SCAN is typically 20 to 30% too narrow, by our tests."], "caution": "Some of these results are doubtful; see the notes after them.", "values": {"bulk_modulus_GPa": 68.3, "shear_modulus_GPa": 21.8, "young_modulus_GPa": 59.2, "poisson_ratio": 0.36, "elastically_stable": true, "elastic_constants_GPa": {"C11": 129, "C12": 70.4, "C13": 35.4, "C33": 94.1, "C44": 13.2, "C14": 6.5}, "density_g_per_cm3": 4.18, "hydrostatic_bulk_modulus_GPa": 66.1, "bulk_modulus_bounds_GPa": [66.1, 70.6], "shear_modulus_bounds_GPa": [18.4, 25.3], "universal_anisotropy_index": 2.0, "bulk_over_shear_modulus": 3.13, "young_moduli_along_x_y_z_GPa": [80.7, 80.7, 81.6], "linear_compressibilities_along_x_y_z_per_TPa": [3.6, 3.6, 7.92], "longitudinal_sound_speed_km_per_s": 4.83, "transverse_sound_speed_km_per_s": 2.29, "mean_sound_speed_km_per_s": 2.57, "debye_temperature_K": 303, "minimum_lattice_thermal_conductivity_W_per_m_K": 0.82}, "structure": {"cell": {"a": 5.26, "c": 24.33}, "sites": [["Sr", "3a", 0, 0, 0], ["Ga", "6c", 0, 0, 0.4275], ["As", "6c", 0, 0, 0.231], ["O", "3b", 0, 0, 0.5], ["O", "18f", 0.0209, 0.4006, 0.9353]], "relaxed_in": "r²SCAN", "starting_structure": "a calculated one from the Open Quantum Materials Database"}, "ground_state": {"method": "r²SCAN", "program": "dft", "energy_above_hull_meV_per_atom": 10, "magnetic_order": "none"}, "notes_on_the_results": {"notes": ["The crystal is so anisotropic that its polycrystal's shear modulus, and what follows from that, is only a rough guide."]}, "run_times": {"this_property": ["r²SCAN relaxation in a fixed cell for the elastic constants, 3 runs (12 atoms, 108 k-points): from 30 s (1 step) to 55 s (5 steps) on 4 vCPUs, summing to 1.9 min.", "r²SCAN relaxation in a fixed cell for the elastic constants, 2 runs (12 atoms, 108 k-points): 30 s (7 steps) and 35 s (5 steps) on 16 vCPUs.", "Together these used 25 vCPU-minutes."]}}